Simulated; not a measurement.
{"formula": "WTe2", "space_group": "Pmn2_1", "property": "core-level shift in X-ray photoemission", "of": {"line": "Te 3d", "reference": "NiTe₂, in space group 164"}, "method": {"name": "r²SCAN without spin–orbit coupling, with a core electron lifted to the Fermi level on one atom in a supercell of 48 atoms, and the valence electrons relaxed (ΔSCF). Our own script subtracts the reference crystal's result", "program": "VASP 6.6.1", "known_error": "In our tests on 43 lines of metals it missed the measured shifts by 0.3 eV on average, and Pd's and Pt's in intermetallics were about 0.6 too high."}, "notes": ["The sites of Te are numbered as the structure lists them, and a value without a site is the mean over its atoms.", "A positive shift is a higher binding energy than the reference's. The initial-state part is from the level's depth in the ground state, and the screening part is positive where the hole is screened less well than in the reference. Satellites, vibrations and surfaces are left out.", "The level's depth is from the crystal's own cell, and the screening part from two runs of the supercell with the same settings, with the hole and without. There the hole's atom is a species of its own, and the others may have softer PAW files.", "The reference was calculated at its measured structure."], "caution": "The crystal's structure or ground state is in some doubt; see the notes after the results.", "values": {"binding_energy_from_the_fermi_level_eV": 572.59, "binding_energy_shift_eV": -0.03, "initial_state_part_eV": -0.56, "screening_part_eV": 0.53, "binding_energy_from_the_fermi_level_by_site_eV": {"Te1": 572.42, "Te2": 572.77, "Te3": 572.42, "Te4": 572.76}, "binding_energy_shift_by_site_eV": {"Te1": -0.2, "Te2": 0.15, "Te3": -0.2, "Te4": 0.14}, "initial_state_part_by_site_eV": {"Te1": -0.64, "Te2": -0.48, "Te3": -0.64, "Te4": -0.48}, "screening_part_by_site_eV": {"Te1": 0.45, "Te2": 0.62, "Te3": 0.44, "Te4": 0.62}, "counted_from": "the Fermi level", "reference_counted_from": "the Fermi level"}, "structure": {"cell": {"a": 3.5, "b": 6.278, "c": 14.383}, "sites": [["W", "2a", 0, 0.0565, 0], ["W", "2a", 0, 0.5882, 0.4853], ["Te", "2a", 0, 0.1921, 0.3914], ["Te", "2a", 0, 0.3144, 0.8481], ["Te", "2a", 0, 0.6603, 0.0938], ["Te", "2a", 0, 0.8453, 0.6371]], "relaxed_in": "r²SCAN+rVV10", "starting_structure": "a calculated one from the Materials Project"}, "ground_state": {"method": "r²SCAN+rVV10", "program": "our DFT code", "energy_above_hull_meV_per_atom": 0, "magnetic_order": "none"}, "notes_on_the_results": {"notes": ["The remaining notes are on the crystal's structure and ground state.", "The ground state's bands, in r²SCAN+rVV10, touch or overlap only slightly, and that functional can close a real gap."]}, "run_times": {"this_property": ["VASP, r²SCAN ground state with its core levels, 2 runs: 87 s (3 atoms, 3,757 k-points) and 4.0 min (12 atoms, 294 k-points) on 16 vCPUs.", "VASP, r²SCAN ΔSCF core-level binding energy from a ground state and a core-hole run, 5 runs: from 10 min (54 atoms, 25 k-points) to 21 min (48 atoms, 32 k-points) on 16 vCPUs, summing to 78 min.", "Together these used 22 vCPU-hours.", "Its runs, timed or not, include those on its reference."]}}